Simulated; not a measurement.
{"formula": "Lu3Cu3Ga8", "space_group": "Immm", "property": "plasma frequency and Fermi velocity", "method": {"name": "r²SCAN", "program": "The DFT code and BoltzTraP2 26.3.1", "known_error": "In our tests on 28 metals, its plasma frequencies missed the measured ones by 13% in the median and were mostly too high, most of all in the magnets Fe and FeSn, at 1.7 and 2.6 times the measured."}, "notes": ["BoltzTraP2 interpolated the bands from 2576 irreducible k-points. The sums over the Fermi surface are at 300 K, without spin–orbit coupling. The plasma frequency is Drude's, unscreened. All electrons are taken to have one mean free path λ, which isn't calculated. Correlations that make electrons heavier are left out."], "values": {"plasma_frequency_eV": 3.18, "rms_fermi_velocity_1e5_m_per_s": 4.62, "resistivity_times_mean_free_path_1e-16_ohm_m2": 26.0, "lowest_plasma_frequency_eV": 3.06, "highest_plasma_frequency_eV": 3.39, "resistivity_times_mean_free_path_along_best_axis_1e-16_ohm_m2": 22.6, "resistivity_times_mean_free_path_along_worst_axis_1e-16_ohm_m2": 32.9}, "structure": {"cell": {"a": 4.152, "b": 9.309, "c": 12.066}, "sites": [["Lu", "2a", 0, 0, 0], ["Lu", "4i", 0, 0, 0.3024], ["Cu", "2d", 0.5, 0, 0.5], ["Cu", "4h", 0, 0.1851, 0.5], ["Ga", "8l", 0, 0.2903, 0.1304], ["Ga", "8l", 0, 0.3654, 0.3463]], "relaxed_in": "r²SCAN", "starting_structure": "a calculated one from the Materials Project"}, "ground_state": {"method": "r²SCAN", "program": "dft", "energy_above_hull_meV_per_atom": 1, "magnetic_order": "none"}, "notes_on_the_results": {"notes": ["The plasma frequency is 3.39 eV along a, 3.06 along b and 3.06 along c, with a root mean square of 3.18. On their own k-mesh, these sums have 0.30 states per eV and atom at the Fermi level.", "The resistivity times λ is 22.6 × 10⁻¹⁶ Ω m² along b, 24.4 along a and 32.9 along c, with a harmonic mean of 26.0."]}, "run_times": {"this_property": ["r²SCAN single point with band energies, 13 runs (14 atoms, 288 k-points): from 13 s (bands at 64 k-points) to 54 s (bands at 644 k-points) on 16 vCPUs (AMD EPYC), summing to 8.8 min.", "BoltzTraP2, band interpolation and Boltzmann transport, 5 runs (14 atoms, 6 bands): from 3 s (64 irreducible k-points) to 37 s (2,576 irreducible k-points) on 4 vCPUs (AMD EPYC), summing to 59 s.", "Together these used 2.4 vCPU-hours."]}}